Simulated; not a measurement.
{"formula": "Ba2B4Se13", "space_group": "P2_1/c", "property": "point defect", "of": {"defect": "I on Se's site", "site": ["Se", "4e", 0.4552, 0.2255, 0.9426]}, "method": {"name": "DD-RSH-CAM supercell at one k-point, with the atoms held where r²SCAN left them after a search in PBEsol, and corrected for its size", "program": "VASP 6.6.1, with our DFT code for the band gap and the permittivities, and pydefect 0.10.1 for the correction", "known_error": "Seventeen donors' levels were 0.19 eV from measured ones on average, but the six deeper than 0.1 eV were 0.4 off and the worst 1.7."}, "notes": ["Charges from +1 to −1 were calculated, in a supercell of 76 atoms whose images lie 11.8 Å apart. There, at one mean-value k-point, away from Γ, VASP relaxed 13 defect structures with PBEsol, and then, with r²SCAN, the best at each charge that the defect held. A relaxation stops, often at its first step in the second functional, once it is predicted to gain under 4 meV more in the first or 8 meV in the second, and that gain is counted. One that runs out of steps may have up to 50 meV left. The size correction (after Kumagai and Oba) uses a static permittivity of 8.4 to 11.1 by axis. Of three sites it is on the one that is lowest at a charge of +1, by 0.31 and 0.33 eV in PBEsol. Its other charges were started only there, and on another site its levels may differ. Of the 13 sites that Se has, only three were calculated.", "Only the nearest neighbours are listed, so longer bonds may be left out.", "The remaining notes are on the crystal's structure and ground state.", "The gap in r²SCAN is typically 20 to 30% too narrow, by our tests."], "caution": "Some of these results are doubtful; see the notes after them.", "values": {"host_band_gap_eV": 2.71, "stable_charges": [1, 0, -1], "transition_levels": [{"charges": "+1/0", "above_valence_band_eV": 1.1, "below_conduction_band_eV": 1.61}, {"charges": "0/-1", "above_valence_band_eV": 1.3, "below_conduction_band_eV": 1.41}]}, "structure": {"cell": {"a": 12.89, "b": 11.791, "c": 13.103, "beta": 103.54}, "sites": [["Ba", "4e", 0.1028, 0.1008, 0.2197], ["Ba", "4e", 0.3624, 0.5909, 0.1081], ["B", "4e", 0.0299, 0.726, 0.0876], ["B", "4e", 0.2167, 0.2204, 0.52], ["B", "4e", 0.2368, 0.7314, 0.2948], ["B", "4e", 0.4842, 0.7269, 0.3993], ["Se", "4e", 0.0395, 0.1501, 0.8381], ["Se", "4e", 0.0864, 0.1153, 0.4878], ["Se", "4e", 0.1026, 0.6823, 0.4905], ["Se", "4e", 0.1323, 0.6254, 0.1951], ["Se", "4e", 0.1655, 0.6734, 0.8915], ["Se", "4e", 0.1849, 0.1131, 0.9844], ["Se", "4e", 0.2821, 0.2061, 0.6777], ["Se", "4e", 0.2976, 0.6422, 0.7144], ["Se", "4e", 0.3107, 0.1433, 0.433], ["Se", "4e", 0.3543, 0.621, 0.3706], ["Se", "4e", 0.419, 0.1545, 0.1857], ["Se", "4e", 0.4415, 0.6087, 0.8637], ["Se", "4e", 0.4552, 0.2255, 0.9426]], "relaxed_in": "r²SCAN", "starting_structure": "a measured one from the Crystallography Open Database"}, "ground_state": {"method": "r²SCAN", "program": "our DFT code", "energy_above_hull_meV_per_atom": 0, "magnetic_order": "none"}, "notes_on_the_results": {"notes": ["VASP then ran DD-RSH-CAM on three of the defect's structures and on the perfect cell, with the atoms held. Those are the states that were stable in r²SCAN or might become so, and the hybrid hasn't tested any other charge. The valence-band top is the perfect cell's highest level, moved by r²SCAN's step from its k-point to the true top, and the gap of 2.7 eV is DD-RSH-CAM's by our DFT code. DD-RSH-CAM's share of exact exchange falls from 100% at short range to 17% at long range, which is the inverse of the crystal's electronic permittivity, and is half way between at 0.4 Å.", "As the Fermi level rises through the gap, the defect's charge goes from +1 to 0, then −1. (+1/0) lies 1.10 eV above the valence-band top and 1.61 eV below the conduction-band bottom. (0/−1) lies 1.30 eV above the valence-band top and 1.41 eV below the conduction-band bottom.", "Counting from the valence-band top, the study from r²SCAN's energies, in HSE06's gap of 2.2 eV, has (+1/0) at 0.77 eV; (0/−1) at 0.97 eV. That puts (+1/0) 1.48 eV and (0/−1) 1.28 eV below HSE06's conduction-band bottom.", "At a charge of +1, it has 1 B at 2.30 Å, where Se had 1 B at 2.04 Å and 1 Se at 2.40 Å (of which 1 Se is now 3.15 Å away), and one Se atom has moved 0.8 Å away from the defect's site. At a charge of 0, with one unpaired electron and 78% of the atoms' spin on two Se, it has 1 B at 2.27 Å, where Se had 1 B at 2.04 Å and 1 Se at 2.40 Å (of which 1 Se is now 3.36 Å away), and lies 0.5 Å off the site. At a charge of −1, it has 1 B at 2.27 Å, where Se had 1 B at 2.04 Å and 1 Se at 2.40 Å (of which 1 Se is now 3.59 Å away), and lies 1.0 Å off the site.", "At a charge of +1, DD-RSH-CAM leaves a force of 0.7 eV/Å, net of any in the perfect cell, on an atom, so that state might gain up to some tenths of an eV by relaxing.", "The charge 0 is stable by only 0.10 eV, which is within this method's error, so it may not be stable at all."]}, "run_times": {"this_property": ["Our DFT code, r²SCAN DFPT permittivity and Born charges with their ground state (76 atoms, 8 k-points, further k-points of its own for the field's response): 8.2 min on 16 vCPUs (AMD EPYC).", "Our DFT code, RPA@r²SCAN dielectric matrix at one q-point with its ground state (76 atoms, 1 k-point, 8,076 empty bands, 100 eV screening cutoff): 55 min on 16 vCPUs (AMD EPYC).", "Our DFT code, DD-RSH-CAM single point (76 atoms, 2 k-points): 29 min on 32 vCPUs (Intel Xeon).", "Our DFT code, DD-RSH-CAM's screened stand-in single point with band energies (76 atoms, 2 k-points, bands at 1 k-point): 81 min on 32 vCPUs (Intel Xeon).", "Our DFT code, r²SCAN single point (76 atoms, 6 k-points): 21 s on 16 vCPUs (AMD EPYC).", "Our DFT code, HSE06 single point with band energies (76 atoms, 2 k-points, bands at 1 k-point): 45 min on 32 vCPUs (AMD EPYC).", "Our DFT code, r²SCAN single point with band energies (76 atoms, 12 k-points, bands at 4 k-points): 39 s on 16 vCPUs (AMD EPYC).", "Our DFT code, r²SCAN DFPT Γ-point phonons, permittivity and Born charges with their ground state (76 atoms, 8 k-points, further k-points of its own for the field's response): 32 min on 16 vCPUs (AMD EPYC).", "pydefect, finite-size charge corrections, 14 runs: 2 to 3 s each on 4 vCPUs, summing to 33 s.", "Its runs, timed or not, include those on the perfect crystal, and the semilocal search for the defect's structures."]}}